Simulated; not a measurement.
{"formula": "Ba2CaAl2As4", "space_group": "C2/m", "property": "point defect", "of": {"defect": "interstitial H"}, "method": {"name": "HSE06 supercell at one k-point, with the atoms held where r²SCAN+rVV10 left them after a search in PBEsol, and corrected for its size", "program": "VASP 6.6.1, with our DFT code for the band gap and the permittivities, our DFT code for the step to the valence-band top, and pydefect 0.10.1 for the correction", "known_error": "Hydrogen's levels were 0.09 eV from measured ones on average in eight semiconductors. Any check of this hybrid's levels against measurement, here or in the notes, used r²SCAN's step from the supercell's highest filled level to the valence-band top. None was repeated with the hybrid's own step, which is used here. That step is calculated in our DFT code, and is taken to be the same in VASP."}, "notes": ["Charges from +1 to −1 were calculated, in a supercell of 54 atoms whose images lie 11.0 Å apart. There, at one mean-value k-point, away from Γ, VASP relaxed twelve defect structures with PBEsol, and then, with r²SCAN+rVV10, the best at each charge that the defect held. A relaxation stops, often at its first step in the second functional, once it is predicted to gain under 4 meV more in the first or 8 meV in the second, and that gain is counted. One that runs out of steps may have up to 50 meV left. The size correction (after Kumagai and Oba) uses a static permittivity of 15.1 to 17.9 by axis.", "Only its likeliest places were calculated, so a lower one may have been missed. Only the nearest neighbours are listed, so longer bonds may be left out."], "caution": "The crystal's structure or ground state is in some doubt; see the notes after the results.", "structure": {"cell": {"a": 15.914, "b": 4.129, "c": 7.767, "beta": 109.65}, "sites": [["Ba", "4i", 0.1235, 0, 0.5445], ["Ca", "2a", 0, 0, 0], ["Al", "4i", 0.3296, 0, 0.0231], ["As", "4i", 0.2106, 0, 0.181], ["As", "4i", 0.475, 0, 0.2502]], "relaxed_in": "r²SCAN+rVV10", "starting_structure": "a calculated one from the Alexandria database"}, "values": {"host_band_gap_eV": 0.84, "stable_charges": [1, -1], "transition_levels": [{"charges": "+1/-1", "above_valence_band_eV": 0.6, "below_conduction_band_eV": 0.23}]}, "ground_state": {"method": "r²SCAN+rVV10", "program": "our DFT code", "energy_above_hull_meV_per_atom": 5, "magnetic_order": "none"}, "notes_on_the_results": {"notes": ["VASP then ran HSE06 on two of the defect's structures and on the perfect cell, with the atoms held. Those are the states that were stable in r²SCAN or might become so, and the hybrid hasn't tested any other charge. The valence-band top is the perfect cell's highest level, moved by HSE06's own step from its k-point to the true top, and the gap of 0.8 eV is HSE06's by our DFT code. The step from the perfect cell's highest filled level to the valence-band top is 0.07 eV, by two HSE06 runs in our DFT code on r²SCAN+rVV10's structures: the perfect supercell at its one k-point, and the crystal's own cell on a k-mesh. Having only one k-point shifts that level, usually downwards through the exact exchange, and counting the step from it cancels that error.", "As the Fermi level rises through the gap, the defect's charge goes from +1 to −1. (+1/−1) lies 0.60 eV above the valence-band top and 0.23 eV below the conduction-band bottom. It takes more than one electron at once (negative U), and there the charge 0 lies 0.22 eV higher by a hydrogen-like estimate.", "Counting from the valence-band top, the study from r²SCAN+rVV10's energies, in the same gap, has (+1/−1) at 0.58 eV.", "At a charge of +1, it has 1 As at 1.60 Å. At a charge of −1, it has 3 Ba at 2.49 Å and 1 As at 2.92 Å.", "The remaining notes are on the crystal's structure and ground state.", "At its size, the gap in r²SCAN+rVV10 is typically 20 to 40% too narrow, by our tests, and can be under half the real one."]}, "run_times": {"this_property": ["Our DFT code, r²SCAN single point, 2 runs (9 atoms): 9 s (48 k-points) and 16 s (160 k-points) on 4 vCPUs (AMD EPYC).", "Our DFT code, r²SCAN single point with band energies (9 atoms, 96 k-points, bands at 178 k-points): 15 s on 16 vCPUs (AMD EPYC).", "Our DFT code, r²SCAN single point with band energies, 2 runs (9 atoms, 96 k-points): 19 s (bands at 32 k-points) and 19 s (bands at 26 k-points) on 4 vCPUs (AMD EPYC).", "Our DFT code, HSE06 single point with band energies (9 atoms, 80 k-points, bands at 2 k-points): 2.4 min on 16 vCPUs (AMD EPYC).", "Our DFT code, r²SCAN single point with band energies (9 atoms, 80 k-points, bands at 4 k-points): 10 s on 4 vCPUs (AMD EPYC).", "Our DFT code, r²SCAN DFPT Γ-point phonons, permittivity and Born charges with their ground state (9 atoms, 160 k-points, further k-points of its own for the field's response): 95 s on 16 vCPUs (AMD EPYC).", "pydefect, finite-size charge corrections, 14 runs: 2 to 3 s each on 4 vCPUs (Intel Xeon), summing to 29 s.", "Our DFT code, HSE06 single point of the perfect supercell for the step to the valence-band top (54 atoms, 1 k-point): 28 s on 16 vCPUs (Intel Xeon).", "Our DFT code, HSE06 single point with band edges for the step to the valence-band top (9 atoms, 112 k-points): 27 s on 16 vCPUs (Intel Xeon).", "Its runs, timed or not, include those on the perfect crystal, and the semilocal search for the defect's structures."]}}